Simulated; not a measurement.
{"formula": "Y2Rh4Cu2B", "space_group": "I4/mmm", "property": "optical response and colour of a metal", "method": {"name": "r²SCAN", "program": "dft", "known_error": "In our tests on 21 metals, its reflectance near 633 nm missed the measured one by 4 percentage points in the median, but by 19 to 28 in copper, TiN and AuAl₂, and in an earlier test by 38 in VN."}, "notes": ["The spectrum is that of independent particles, without local fields or spin–orbit coupling. The free electrons' damping isn't calculated, but taken as 0.1 eV. The transitions between bands are smeared by 0.1 eV, and their lifetimes, which would smooth peaks and dips, are left out.", "A reflectance is a flat surface's at normal incidence, and the colour is that of its mirror reflection in daylight. They and ε are means over polarisations. The film is free-standing and has that mean ε, and the sunlight is AM1.5G. The sphere is far smaller than the wavelength, and a value for a range is a mean over photon energy. The dip is the lowest clear local minimum from 390 to 750 nm, and its place is only rough.", "r²SCAN puts the filled d bands of Cu too high, so any transitions from them begin too low, in a true metal by some tenths of an eV.", "The lowest plasmon is taken as the first energy at which ε₁ rises through zero with an ε₂ under 2, or under 5 if that zero is sharp. The strongest peak of energy loss can lie far higher. Over 8 eV ε₁ often grazes zero, so the plasmon can be many eV wide, and another zero could have counted. Its energy hasn't been tested against measurement."], "structure": {"cell": {"a": 5.851, "c": 7.777}, "sites": [["Y", "4d", 0, 0.5, 0.25], ["Rh", "8h", 0.2523, 0.2523, 0], ["Cu", "4e", 0, 0, 0.2704], ["B", "2a", 0, 0, 0]], "relaxed_in": "r²SCAN", "starting_structure": "a calculated one from the Alexandria database"}, "values": {"unscreened_plasma_energy_of_free_electrons_eV": 3.94, "least_unscreened_plasma_energy_over_polarisations_eV": 3.02, "polarisation_of_plasmon_and_onset": "across c", "lowest_plasmon_eV": 12.38, "interband_onset_eV": null, "reflectance_percent": {"450 nm": 54, "550 nm": 51, "633 nm": 52, "650 nm": 54}, "permittivity_at_633_nm": {"ε1": 3.7, "ε2": 21}, "dip_in_reflectance": {"wavelength_nm": 500, "reflectance_percent": 50}, "interband_ε2": {"0.5 eV": 10, "0.75 eV": 13, "1 eV": 14, "1.25 eV": 32, "1.5 eV": 31, "2 eV": 21, "3 eV": 19, "5 eV": 9.9}, "colour_CIELAB": {"L*": 77, "a*": 2, "b*": -3, "C*": 3}, "sunlight_absorbed_by_an_opaque_piece_percent": 46, "daylight_through_a_10_nm_film_percent": 21, "width_of_hyperbolic_range_eV": 0.0, "absorption_of_a_small_sphere_in_water_um2_per_um3": {"400 to 700 nm": 12, "700 to 1350 nm": 3.6}, "mean_interband_ε2_from_800_to_2500_nm": 20}, "ground_state": {"method": "r²SCAN", "program": "dft", "energy_above_hull_meV_per_atom": 0, "magnetic_order": "none"}, "notes_on_the_results": {"notes": ["The free electrons' plasma energy is 3.94 eV (4.3 across c and 3.0 along c). The plasmon is given for light polarised across c, where the crystal conducts best. That polarisation's ε₁ first rises through zero at 0.84 eV, but with an ε₂ of 17 that is too damped to count as a plasmon. The lowest zero that is sharp, or has little loss, is the plasmon at 12.38 eV.", "Up to 8 eV, the mean ε₂ of the transitions between bands has a local peak of 33 at 1.4 eV. For light polarised across c, the ε₂ of the transitions between bands is already over 1 at 0.3 eV, the lowest energy that is looked at, so no onset is given. A clear window, in which it stays under 1 just above the plasmon, is looked for only where the plasmon lies under 5 eV.", "At 633 nm, depending on the polarisation, it reflects 51% across c and 55% along c, a contrast of 4 points.", "The absorption of a small sphere of it in water has no strong, clear peak between 0.5 and 5 eV, but rises to 55 μm² per μm³ by 5 eV. The sphere's plasmon needs ε₁ near −3.5 and a small ε₂.", "From 4.15 eV to 4.92 eV, ε₁ is negative for one polarisation and positive for another, and that is the widest of several such stretches. But to count as hyperbolic it has to be larger in size than ε₂ in both, and no such range is 0.05 eV wide. Within that stretch it comes nearest at 4.75 eV, where ε is −1.4 + 9.7i across c and 1.6 + 11i along c."]}, "run_times": {"this_property": ["r²SCAN single point with independent-particle optics (9 atoms, 432 k-points, 138 bands, k·p interpolation between the k-points): 85 s on 4 vCPUs (AMD EPYC)."]}}